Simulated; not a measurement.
{"formula": "BiCuSCl2", "space_group": "Cmcm", "property": "Bader charges", "method": {"name": "r²SCAN, with Bader's analysis of the density", "program": "our DFT code", "known_error": "In our tests on over 100 crystals, our DFT code's and VASP's mean charges of an element differed by 0.01 e in the median, and by about 0.3 e at most, in perchlorates, where our DFT code's match a calculation with all the electrons."}, "notes": ["A Bader charge is not an oxidation state: in a salt it's usually smaller, and in an alloy it also counts how the atoms share the space.", "Our own script averages the atoms' charges, and gives any maximum of the density on a bond between two like atoms of a non-metal or metalloid to those atoms.", "The values leave out spin–orbit coupling.", "The remaining notes are on the crystal's structure and ground state.", "r²SCAN binds monovalent Cu in halides too weakly against divalent Cu and the metal, by 0.3 to 0.5 eV for each Cu atom in our tests against measurement. So it makes the real CuCl, CuBr and CuI unstable, and halides with less Cu too stable.", "The ground state's two gaps alone don't show whether spin–orbit coupling has inverted the bands.", "r²SCAN puts Cu's and Ag's filled d levels too high, so such a compound's gap is typically 1 to 2 eV too narrow, and can close.", "With spin–orbit coupling a gap in r²SCAN is usually too narrow, unless the bands are inverted, so it needn't be nearer the real one than the gap without."], "values": {"mean_charges_e": {"Bi": 1.52, "Cu": 0.62, "S": -0.82, "Cl": -0.66}, "mean_basin_volumes_Å3": {"Bi": 21.6, "Cu": 13.8, "S": 24.4, "Cl": 25.0}}, "structure": {"cell": {"a": 4.04, "b": 12.805, "c": 8.482}, "sites": [["Bi", "4c", 0, 0.2971, 0.25], ["Cu", "4a", 0, 0, 0], ["S", "4c", 0, 0.9365, 0.25], ["Cl", "8f", 0, 0.3527, 0.5623]], "relaxed_in": "r²SCAN", "starting_structure": "a measured one from the Crystallography Open Database"}, "ground_state": {"method": "r²SCAN", "program": "our DFT code", "energy_above_hull_meV_per_atom": 31, "magnetic_order": "none"}, "run_times": {"this_property": ["Our DFT code, r²SCAN single point with Bader charges (10 atoms, 162 k-points): 18 s on 4 vCPUs (AMD EPYC)."]}}